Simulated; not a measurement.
{"formula": "DyRuGa3", "space_group": "Pm-3m", "property": "relaxed structure and formation energy", "method": {"name": "r²SCAN", "program": "our DFT code", "known_error": "On compounds of trivalent lanthanides with 4f in the core in our tests, it missed measured volumes by 1.5% and five formation enthalpies by 0.1 eV per atom on average. Its competing phases and elements may have used one too. Put on one zero, their energies agreed within 0.13 meV per atom in nine of ten, but about one magnetic run in fifty ended in another state."}, "notes": ["A learned potential took the relaxation's first steps, and DFT finished it. No distortion of lower symmetry was looked for, except any that an order of spins or orbitals brings, so the crystal may be unstable against one.", "The hull is built from a list of measured and predicted phases of these elements, in the same method. Most of those were relaxed by a learned potential and then loosely by DFT, which in a few left the potential's cell as it was.", "The states at the Fermi level are averaged over about 0.1 eV.", "A label such as Ga1 counts that element's sites, in the structure's order.", "Our list of phases has no other structure of this formula, so none was compared.", "Dy is calculated as trivalent, with its 4f electrons held in the core, so their moment and levels are left out. Its PAW file is pslibrary's, regenerated with an added f projector that was set by agreement with VASP.", "Holding 4f in the core leaves false steps in formation energy from one lanthanide to the next. The energy above the hull mostly cancels these steps. A frozen 4f shell overstates the lanthanides' contraction. In our r²SCAN tests against measured cells, insulators' volumes were typically 2% too large with Pr or Nd and 1 to 2% too small with Dy to Tm, against 0.5% too large with Y, La or Lu."], "values": {"formation_energy_eV_per_atom": -0.643, "energy_above_hull_meV_per_atom": 3, "band_gap_eV": 0.0, "states_at_fermi_level_per_eV_per_atom": 0.33, "unenhanced_sommerfeld_coefficient_mJ_per_K2_per_mol_of_atoms": 0.78, "density_g_per_cm3": 9.09, "volume_Å3_per_atom": 17.26, "magnetic_order_without_4f_moments": "none", "dimensions_of_bonding": 3, "is_polar": false, "nearest_neighbours_Å": {"Ru–Ga": 2.65, "Dy–Ga": 2.94}, "neighbours": {"Dy": "10 Ga (8 at 2.94 and 2 at 3.19 Å) and 4 Ru at 3.19 Å", "Ru": "8 Ga at 2.65 Å and 4 Dy at 3.19 Å [cuboctahedron]", "Ga1": "6 Dy at 3.19 Å and 8 Ga at 3.20 Å", "Ga2": "3 Ru at 2.65 Å, 4 Ga (3 at 2.68 and 1 at 3.20 Å) and 3 Dy at 2.94 Å"}, "lowest_mixture_of_other_formulas": [{"formula": "Dy2Ru5Ga9", "space_group": "I4/mmm", "share_of_atoms": 0.64, "formation_energy_eV_per_atom": -0.576, "structure_is_by_analogy": true}, {"formula": "DyGa2", "space_group": "P6/mmm", "share_of_atoms": 0.36, "formation_energy_eV_per_atom": -0.769, "structure_is_from": "the Materials Project"}], "energy_above_that_mixture_meV_per_atom": 3}, "structure": {"cell": {"a": 6.374}, "sites": [["Dy", "3c", 0, 0.5, 0.5], ["Ru", "3d", 0.5, 0, 0], ["Ga", "1b", 0.5, 0.5, 0.5], ["Ga", "8g", 0.21, 0.21, 0.21]], "relaxed_in": "r²SCAN", "before_relaxation": {"source": "a calculated one from the Materials Project", "space_group": "Pm-3m", "cell": {"a": 6.377}, "sites": [["Dy", "3c", 0, 0.5, 0.5], ["Ru", "3d", 0.5, 0, 0], ["Ga", "1b", 0.5, 0.5, 0.5], ["Ga", "8g", 0.2092, 0.2092, 0.2092]]}}, "notes_on_the_results": {"notes": ["The formation energy is relative to hcp Dy (taken without spin, though weak 5d moments would lower it by about 20 meV per atom), hcp Ru and α-Ga.", "The relaxed crystal is itself among the listed phases, one from the Materials Project, and the Materials Project or the COD lists a sample in its space group.", "No lower state came from starting with parallel or opposed spins."]}, "run_times": {"relaxation_and_ground_state": ["The learned potential PET-OMat, first guess at the structure, which DFT may not use (15 atoms): 8 s on 4 vCPUs (AMD EPYC).", "Our DFT code, r²SCAN single point, 7 runs (15 atoms): from 12 s (128 k-points, light settings) to 24 s (128 k-points, spin-polarised, light settings) on 4 vCPUs (AMD EPYC), summing to 2.1 min.", "Our DFT code, r²SCAN single point, 2 runs (30 atoms, spin-polarised, light settings): 19 s (4×4×4 k-mesh) and 30 s (64 k-points) on 16 vCPUs (AMD EPYC).", "Our DFT code, r²SCAN relaxation (15 atoms, 128 k-points, 4 steps): 19 s on 4 vCPUs (AMD EPYC).", "Our DFT code, r²SCAN single point with band energies (15 atoms, 256 k-points, bands at 44 k-points): 13 s on 16 vCPUs (AMD EPYC).", "Together these used 27 vCPU-minutes."]}}